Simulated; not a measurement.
{"formula": "SrZr4(PO4)6", "space_group": "R-3", "property": "point defect", "of": {"defect": "Li on Sr's site"}, "method": {"name": "r²SCAN supercell at one k-point, searched from several starting structures in PBEsol, corrected for its size, and set against HSE06's band edges", "program": "VASP 6.6.1, with our DFT code for the band edges and the permittivity, and pydefect 0.10.1 for the correction", "known_error": "Twenty-four acceptors' levels were 0.26 eV from measured ones on average, and mostly too deep, and localised holes were up to 0.8 eV too deep; formation energies were 0.5 eV off for Schottky and Frenkel pairs, nearly all in halides, and a like calculation of neutral oxygen vacancies was 0.8 eV off."}, "notes": ["Charges from +1 to −1 were calculated, in a supercell of 105 atoms whose images lie 9.3 Å apart. There, at one mean-value k-point, away from Γ, VASP relaxed ten defect structures with PBEsol, and then, with r²SCAN, the best at each charge that the defect held. A relaxation stops, often at its first step in the second functional, once it is predicted to gain under 4 meV more in the first or 8 meV in the second, and that gain is counted. One that runs out of steps may have up to 50 meV left. The size correction (after Kumagai and Oba) uses a static permittivity of 8.9 to 11.9 by axis.", "The remaining notes are on the crystal's structure and ground state.", "The gap in r²SCAN is typically 20 to 30% too narrow, by our tests."], "caution": "Some of these results are doubtful; see the notes after them.", "values": {"host_band_gap_eV": 6.41, "stable_charges": [0, -1], "further_charges_may_be_stable": true, "transition_levels": [{"charges": "0/-1", "above_valence_band_eV": 1.38, "below_conduction_band_eV": 5.03, "kind": "hole localised at the defect"}], "formation_energy_with_fermi_level_at_valence_band_top_eV": {"+1": 2.1, "0": 1.59, "-1": 2.97}, "formation_energy_with_fermi_level_in_mid_gap_eV": -0.24, "growth_for_these_energies": {"favours_the_defect": "most", "chemical_potentials_from_elements_at_0_K_eV": {"Li": -3.81, "Sr": -7.6}, "in_equilibrium_with": ["O₂ gas at 1000 K and 1 bar", "solid ZrP₂O₇ (structure by analogy)", "solid Zr₂O(PO₄)₂ from the Materials Project", "solid LiZr₂(PO₄)₃ from the Materials Project"]}, "unpaired_electrons": {"0": 1, "-1": 0}, "capture_of_a_carrier": {"charge_before": 0, "captures": "electron", "zero_phonon_line_eV": 5.03, "relaxation_energy_eV": 1.62, "mean_phonon_energy_meV": 79, "huang_rhys_factor": 20.4, "classical_barrier_to_nonradiative_capture_eV": 1.8, "emission_peak_if_radiative_eV": 3.41, "emission_width_at_300_K_eV": 0.88}}, "structure": {"cell": {"a": 8.738, "c": 23.458}, "sites": [["Sr", "3a", 0, 0, 0], ["Zr", "6c", 0, 0, 0.1496], ["Zr", "6c", 0, 0, 0.3559], ["P", "18f", 0.0083, 0.2907, 0.7476], ["O", "18f", 0.0025, 0.1822, 0.0881], ["O", "18f", 0.0035, 0.8086, 0.1972], ["O", "18f", 0.0568, 0.2201, 0.4029], ["O", "18f", 0.0652, 0.2187, 0.6975]], "relaxed_in": "r²SCAN", "starting_structure": "a calculated one from the Materials Project"}, "ground_state": {"method": "r²SCAN", "program": "our DFT code", "energy_above_hull_meV_per_atom": 0, "magnetic_order": "none"}, "notes_on_the_results": {"notes": ["Aligned by the mean electrostatic potential, HSE06's valence-band top lies 0.81 eV below r²SCAN's, and its conduction-band bottom 0.39 eV above r²SCAN's, whose gap is 5.21 eV with the supercell's settings. Unless it is said below, a deep level stays put while those edges move, so its depth changes by that edge's shift.", "At the level (0/−1) the hole is localised on a single O (one with 1 P and 1 Zr neighbours). Its energy is taken from the orbital that it empties, in the distorted cell with that orbital filled, since r²SCAN would spread it out, and moves with the valence-band top from r²SCAN to HSE06. It isn't known whether the defect can turn positive, since no starting structure put a second hole into the first one's distortion.", "At a charge of −1, it has 4 O at 2.04 to 2.25 Å, where Sr had 6 O at 2.60 Å (of which 4 O are now 2.81 to 4.17 Å away), and lies 1.9 Å off the site. At a charge of 0 the defect has the localised hole. 68% of its orbital is on one O, with 18% on another O nearby. The first O's bond to P, of 1.51 Å, lengthens by 0.06 Å, and its bond to Zr, of 2.07 Å, lengthens by 0.25 Å.", "At a charge of +1 it or the atoms near it can rearrange, but the best such structure that was found misses being stable by 0.51 eV where it comes nearest: it has 5 O at 2.04 to 2.68 Å, where Sr had 6 O at 2.60 Å (of which 1 O is now 3.09 Å away), and lies 0.5 Å off the site, and one O atom has moved 1.6 Å off its site, and two O have formed a bond of 1.50 Å.", "At a charge of 0 the defect can capture an electron from the conduction-band bottom, which frees 5.03 eV. The atoms then move, by 3.6 amu^½ Å in mass-weighted distance, and give 1.62 eV to phonons, so the emission peaks at 3.41 eV. Of that relaxation, 0.41 eV is the correction for the cell's size, mostly for the ions' polarisation beyond it. The motion and its forces are only those within the cell. By the forces that set off that motion, the phonons' mean energy is 79 meV, and so the Huang–Rhys factor is 20. That makes the band 0.84 eV wide at half its height in the cold, and 0.88 eV at 300 K. The two states' parabolas cross 1.8 eV up, which is the classical barrier to capture without light. Any error in HSE06's gap passes into these energies. Stiff modes rule the phonons' mean energy, so the Huang–Rhys factor is a lower bound. The electron is taken from its band's edge, though by this method it first traps itself in this crystal, by 0.99 eV, which would lower the zero-phonon line by as much. In our tests in GaN, this method's emission peaks were 0.15 to 0.9 eV too low.", "By this method a hole also traps itself in the perfect crystal, by 1.06 eV, so no more than the rest of its depth binds it to the defect.", "O₂ is taken as no richer than at 1000 K and 1 bar, and all else is at 0 K. With the Fermi level less than 3.44 eV below the conduction-band bottom its energy is below zero, so it would form until it had pushed the Fermi level back.", "Only the nearest neighbours are listed, so longer bonds may be left out. HSE06 often makes so wide a gap too narrow, by a few tenths of an eV or, in the widest, by over 2 eV, so levels may lie further from one edge or both than is given, and one just inside the true gap may be missed. The edges' error also passes into the formation energies of charged states, and of those with a shallow or localised carrier."]}, "run_times": {"this_property": ["Our DFT code, r²SCAN single point (35 atoms, 25 k-points): 13 s on 4 vCPUs (AMD EPYC).", "Our DFT code, HSE06 single point with band energies (35 atoms, 16 k-points, bands at 1 k-point): 96 s on 16 vCPUs (AMD EPYC).", "Our DFT code, r²SCAN single point with band energies (35 atoms, 50 k-points, bands at 4 k-points): 13 s on 16 vCPUs (AMD EPYC).", "Our DFT code, r²SCAN DFPT Γ-point phonons, permittivity and Born charges with their ground state (35 atoms, 25 k-points, further k-points of its own for the field's response): 83 s on 16 vCPUs (AMD EPYC).", "pydefect, finite-size charge corrections, 22 runs: 2 to 4 s each on 4 vCPUs, summing to 78 s.", "Its runs, timed or not, include those on the perfect crystal, and any on an element, but not those behind its hull of competing phases."]}}